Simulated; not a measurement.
{"formula": "Y2Ge2O7", "space_group": "Fd-3m", "property": "point defect", "of": {"defect": "Zr on Y's site"}, "method": {"name": "r²SCAN supercell at one k-point, searched from several starting structures in PBEsol, corrected for its size, and set against HSE06's band edges", "program": "VASP 6.6.1, with our DFT code for the band edges and the permittivity, and pydefect 0.10.1 for the correction", "known_error": "Twenty donors' levels were 0.15 eV from measured ones on average, but the seven deeper than 0.1 eV were 0.4 off and the worst 1.4; formation energies were 0.5 eV off for Schottky and Frenkel pairs, nearly all in halides, and a like calculation of neutral oxygen vacancies was 0.8 eV off."}, "notes": ["Charges from +1 to −1 were calculated, in a supercell of 88 atoms whose images lie 9.9 Å apart. There, at one mean-value k-point, away from Γ, VASP relaxed ten defect structures with PBEsol, and then, with r²SCAN, the best at each charge that the defect held. A relaxation stops, often at its first step in the second functional, once it is predicted to gain under 4 meV more in the first or 8 meV in the second, and that gain is counted. One that runs out of steps may have up to 50 meV left. The size correction (after Kumagai and Oba) uses a static permittivity of 16.7.", "The remaining notes are on the crystal's structure and ground state.", "The gap in r²SCAN is typically 20 to 30% too narrow, by our tests."], "caution": "Some of these results are doubtful; see the notes after them.", "values": {"host_band_gap_eV": 5.19, "stable_charges": [1, 0], "further_charges_may_be_stable": true, "transition_levels": [{"charges": "+1/0", "above_valence_band_eV": 4.5, "below_conduction_band_eV": 0.68, "kind": "electron localised at the defect"}], "formation_energy_with_fermi_level_at_valence_band_top_eV": {"+1": -2.77, "0": 1.74}, "formation_energy_with_fermi_level_in_mid_gap_eV": -0.17, "growth_for_these_energies": {"favours_the_defect": "most", "chemical_potentials_from_elements_at_0_K_eV": {"Zr": -5.65, "Y": -5.93}, "in_equilibrium_with": ["elemental Ge", "solid ZrO₂ from the Materials Project", "solid ZrGeO₄ from the Materials Project"]}, "unpaired_electrons": {"+1": 0, "0": 1}, "capture_of_a_carrier": {"charge_before": 0, "captures": "hole", "zero_phonon_line_eV": 4.5, "relaxation_energy_eV": 0.89, "mean_phonon_energy_meV": 74, "huang_rhys_factor": 12.0, "classical_barrier_to_nonradiative_capture_eV": 3.69, "emission_peak_if_radiative_eV": 3.62, "emission_width_at_300_K_eV": 0.64}}, "structure": {"origin_choice": 2, "cell": {"a": 9.915}, "sites": [["Y", "16c", 0, 0, 0], ["Ge", "16d", 0.5, 0.5, 0.5], ["O", "8a", 0.125, 0.125, 0.125], ["O", "48f", 0.4236, 0.125, 0.125]], "relaxed_in": "r²SCAN", "starting_structure": "a calculated one from the Materials Project"}, "ground_state": {"method": "r²SCAN", "program": "our DFT code", "energy_above_hull_meV_per_atom": 0, "magnetic_order": "none"}, "notes_on_the_results": {"notes": ["Aligned by the mean electrostatic potential, HSE06's valence-band top lies 0.81 eV below r²SCAN's, and its conduction-band bottom 0.31 eV above r²SCAN's, whose gap is 4.07 eV with the supercell's settings. Unless it is said below, a deep level stays put while those edges move, so its depth changes by that edge's shift.", "At the level (+1/0) the electron is localised on a single Zr (one with 8 O neighbours). Its energy is taken from the orbital that it fills, in the distorted cell with that orbital empty, since r²SCAN would spread it out, and moves with the conduction-band bottom from r²SCAN to HSE06. It isn't known whether the defect can turn negative, since no starting structure put a second electron into the first one's distortion.", "At a charge of +1, it has 8 O at 2.03 to 2.40 Å, where Y had 8 O at 2.15 to 2.46 Å. At a charge of 0 the defect has the localised electron. 79% of its orbital is on one Zr. The Zr's 8 bonds to O, of 2.03 to 2.40 Å, change by between −0.02 and +0.10 Å.", "At a charge of 0 the defect can capture a hole from the valence-band top, which frees 4.50 eV. The atoms then move, by 1.2 amu^½ Å in mass-weighted distance, and give 0.89 eV to phonons, so the emission peaks at 3.62 eV. Of that relaxation, 0.35 eV is the correction for the cell's size, mostly for the ions' polarisation beyond it. The motion and its forces are only those within the cell. By the forces that set off that motion, the phonons' mean energy is 74 meV, and so the Huang–Rhys factor is 12. That makes the band 0.60 eV wide at half its height in the cold, and 0.64 eV at 300 K. The two states' parabolas cross 3.7 eV up, which is the classical barrier to capture without light. Any error in HSE06's gap passes into these energies. Stiff modes rule the phonons' mean energy, so the Huang–Rhys factor is a lower bound. This isn't the light of a transition within Zr's own d or f shells, which wasn't calculated. The hole is taken from its band's edge, though by this method it first traps itself in this crystal, by 0.53 eV, which would lower the zero-phonon line by as much. In our tests in GaN, this method's emission peaks were 0.15 to 0.9 eV too low.", "Where Zr has a partly filled d or f shell, its levels are less sure, since r²SCAN misplaces such a shell. At a charge of −1 the extra electrons spread widely from each of the search's usual starting structures that settled in PBEsol, whose conduction band lies too low. So four distorted starting structures were relaxed again at a k-point where that band lies 0.86 eV higher. None gave a settled structure with those electrons localised in the gap. A DX centre isn't ruled out.", "O₂ is taken as no richer than at 1000 K and 1 bar, and all else is at 0 K. With the Fermi level less than 2.77 eV above the valence-band top its energy is below zero, so it would form until it had pushed the Fermi level back.", "Only the nearest neighbours are listed, so longer bonds may be left out. HSE06 often makes so wide a gap too narrow, by a few tenths of an eV or, in the widest, by over 2 eV, so levels may lie further from one edge or both than is given, and one just inside the true gap may be missed. The edges' error also passes into the formation energies of charged states, and of those with a shallow or localised carrier."]}, "run_times": {"this_property": ["Our DFT code, r²SCAN single point (22 atoms, 4×4×4 k-mesh): 6 s on 4 vCPUs (Intel Xeon 6975P-C).", "Our DFT code, HSE06 single point with band energies, 2 runs (22 atoms, 3×3×3 k-mesh, bands at 1 k-point): 18 to 24 s each on 16 vCPUs (AMD EPYC).", "Our DFT code, r²SCAN single point with band energies (22 atoms, 4×4×4 k-mesh, bands at 4 k-points): 7 s on 4 vCPUs (Intel Xeon 6975P-C).", "Our DFT code, r²SCAN DFPT Γ-point phonons, permittivity and Born charges with their ground state (22 atoms, 4×4×4 k-mesh, further k-points of its own for the field's response): 7.3 min on 4 vCPUs (AMD EPYC 7R43).", "pydefect, finite-size charge corrections, 14 runs: 2 to 6 s each on 4 vCPUs (AMD EPYC), summing to 39 s.", "Its runs, timed or not, include those on the perfect crystal, and any on an element, but not those behind its hull of competing phases."]}}